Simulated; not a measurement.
{"formula": "AgPb2PaS5", "space_group": "Cmc2_1", "property": "effective masses", "method": {"name": "r²SCAN+rVV10 without spin–orbit coupling or phonons, as the bare bands' conductivity masses, averaged over each edge's carriers at 300 K", "program": "The DFT code and BoltzTraP2 26.3.1"}, "notes": ["A carrier's mass is the harmonic mean over directions.", "The distance to the next band is the least at one k-point, among the states within 0.1 eV of the edge.", "In reality an actinide's 5f bands are much changed by spin–orbit coupling and by correlation, which are left out, so the figures for any edge that is made of them are only a rough guide.", "Coordinates of k are in the reciprocal axes of the conventional cell.", "The remaining notes are on the crystal's structure and ground state.", "Few compounds of Pa have been made, so a missing competing phase is likelier than usual.", "r²SCAN+rVV10 puts Cu's and Ag's filled d levels too high, so such a compound's gap is typically 0.6 to 1.1 eV too narrow, and can close.", "With spin–orbit coupling a gap in r²SCAN+rVV10 is usually too narrow, so it needn't be nearer the real one than the gap without."], "caution": "Some of these results are doubtful; see the notes after them.", "values": {"electron_mass_mₑ": 8.2, "electron_masses_by_direction_mₑ": {"along a": 4.0, "along c": 12, "along b": 31}, "electron_density_of_states_mass_mₑ": 11, "effective_density_of_conduction_states_at_300_K_per_cm3": 9.5e+20, "conduction_bottom_at": "near k = (0.5, 0.5, 0.33)", "distance_to_the_next_conduction_band_eV": 0.0, "hole_mass_mₑ": 1.7, "hole_masses_by_direction_mₑ": {"along a": 1.1, "along c": 1.3, "along b": 10}, "hole_density_of_states_mass_mₑ": 2.7, "effective_density_of_valence_states_at_300_K_per_cm3": 1.1e+20, "valence_top_at": "zone-boundary point k = (0, 1, 0)", "distance_to_the_next_valence_band_eV": 0.0}, "structure": {"cell": {"a": 4.052, "b": 17.284, "c": 12.741}, "sites": [["Ag", "4a", 0, 0.0658, 0], ["Pb", "4a", 0, 0.393, 0.151], ["Pb", "4a", 0, 0.4067, 0.794], ["Pa", "4a", 0, 0.2845, 0.4253], ["S", "4a", 0, 0.0007, 0.1718], ["S", "4a", 0, 0.1325, 0.4452], ["S", "4a", 0, 0.2098, 0.0601], ["S", "4a", 0, 0.2305, 0.7879], ["S", "4a", 0, 0.4325, 0.3821]], "relaxed_in": "r²SCAN+rVV10", "starting_structure": "a calculated one from the Alexandria database"}, "ground_state": {"method": "r²SCAN+rVV10", "program": "dft", "energy_above_hull_meV_per_atom": 4, "magnetic_order": "none"}, "notes_on_the_results": {"on_the_method": {"known_error": "We have no test on bands as narrow as its electrons', whose masses depend strongly on the functional, and whose real carriers often hop as small polarons."}}, "run_times": {"this_property": ["r²SCAN+rVV10 single point with band energies, 6 runs (18 atoms, 24 k-points): from 10 s (bands at 28 k-points) to 51 s (bands at 320 k-points) on 16 vCPUs (AMD EPYC), summing to 3.4 min.", "r²SCAN+rVV10 single point with band energies (18 atoms, 24 k-points, bands at 2 k-points): 33 s on 4 vCPUs (Intel Xeon).", "BoltzTraP2, band interpolation and Boltzmann transport (18 atoms, 14 bands, 535 irreducible k-points): 15 s on 4 vCPUs (Intel Xeon).", "Together these used 57 vCPU-minutes."]}}